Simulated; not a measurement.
{"series": "Guests put into the same voids of amorphous Ru₃₇Ta₃₇N₂₆, in which only the guest changes", "guest": "Au", "host": "amorphous Ru₃₇Ta₃₇N₂₆", "what": "One extra Au atom, put in turn into each cell's roomiest void and the roomiest that lies 4.5 Å or more from that, and the lowest way that was found out of the place in which it comes to rest. That can be the site of a host atom, which it has pushed away. These are single hops, often uphill or with neighbours moving too, and not a path across the film.", "method": "Plane-wave PAW DFT in our DFT code, in neutral cells at the host's own lattice, with a Gaussian smearing of 0.1 eV and no vibrational terms. r²SCAN relaxed the atoms to about 0.025 eV/Å, and ran climbing-image elastic bands to 0.06, at the one k-point (¼, ¼, ¼) and without the program's default test that a top has only one unstable direction. Its energies are single points with a search for lower electronic states, on a shifted 2×2×2 mesh, with a smooth cutoff centred on 510 eV, and are extrapolated to no smearing. PBEsol and RPBE have the same structures, scaled to the host's volume in that functional, with no relaxation or search of their own, so a very low barrier can come out negative. They start from r²SCAN's state, or for a foreign guest from V to Ni afresh, with a moment on it.", "search": "The learned potential PET-MAD-S 1.6 let the guest fall, up to six times, to any lower state that it found within 2 Å or behind a barrier under 0.3 eV. It then pulled it in up to 16 directions until it rested in a well 2 Å or more away, and relaxed up to six of those paths. r²SCAN ran up to four of the lowest. From r²SCAN's start, another learned potential then made bands to up to 32 points around the guest, and r²SCAN ran up to three of the lowest. Where r²SCAN met a lower start, both searches proposed again from there, for up to six rounds in all. r²SCAN's lowest band from the last start that moves the guest 1.8 Å or more is given, with any that ends in a well preferred.", "definitions": "The solution energy is the cell's with the guest, less the host's and that of an atom of the guest's element. Where the host relaxed to a lower state once the guest was taken out, that state is the reference (host_settled_by_eV). The barrier is the path's top over its start, and the top over the element is the sum of those two. Any settling of the glass along the path counts in its top and end. An element's reference is its crystal, relaxed in each functional: face-centred cubic Au. A rate is (kT/h) exp(−barrier/kT), with that prefactor assumed, for a guest that is already at the start. It ignores the hop back, and so is no rate of diffusion. Neighbours lie within 0.45 Å of the sum of the two covalent radii. Charges and volumes are Bader's, and are null where the program warned of unstable basins at or beside the guest, and for Be, whose charges proved erratic. Moments are Hirshfeld's, and in a host that is otherwise no magnet a small one on the cell alone may be an artefact. atoms_near lists those within 3.6 Å of the guest, by their x, y and z from it in Å. band is at the one k-point, and gives each image's distance of the guest from its start in Å, and its energy in eV. Of the other bands, an unfinished one was usually stopped as too high, so its top is no saddle, and one to no well ends under 0.05 eV below its top. band's_warnings are the program's own codes. estimated_change_at_a_relaxed_volume_eV comes from the pressures and the bulk modulus, and isn't included in any value.", "lab_check": "This missed its check. It rests on three loose measurements of Cu's activation energy, with a mark of 25% on average. The last probably includes the energy of solution, and our mean top over the element is 58% under it. We found no value that we could use for amorphous Ta–N, Ta–Si–N, Ti–Si–N, W–N or a carbide. In 32 scored cases in metallic glasses the same barrier was on average 53% off, and too low in all. So these single hops' barriers and rates shouldn't be taken for those of long-range diffusion. No solution energy was checked.", "known_errors": "Sites differ, so in nitrides and carbides a case's mean solution energy has a standard error of about 0.24 eV (34% of its typical size), and its mean barrier one of 0.23 eV (18%). In other hosts those are 0.16 eV (26%) and 0.18 eV (16%). A missed path leaves a barrier too high, and a missed site leaves a solution energy too high and usually its barrier too low. A settling of the glass that no run exposed counts as binding, and leaves a solution energy too low. The later rounds of the search lowered the first round's top by over 0.1 eV in 161 of 791 voids. In 5% of hops the motion across the top is chiefly the host's, so the barrier of the guest's own step may differ. In 15 cases, a search twice as hard from another seed moved 90 solution energies by a mean of 0.24 eV (31% of their mean size): 22 down and 14 up by over 0.1 eV, and at worst by 2.0. It moved 88 barriers by a mean of 0.29 eV (22% of their mean size): 22 down and 24 up by over 0.1 eV, and at worst by 2.5. It moved those 15 cases' mean barriers by a mean of 0.16 eV (12% of their mean size). Going from the one k-point to the mesh moved 1309 barriers of voids and vacancies by a mean of 0.05 eV (5% of their mean size), and a 3×3×3 mesh then moved 16 voids' barriers by a mean of 0.02 eV (1% of their mean size). VASP's r²SCAN, on the same structures, differed from 23 barriers by a mean of 0.005 eV (0.5% of their mean size). The test of a top's order left 13 voids' barriers unchanged, 12 of them in metallic glasses. Three more, in trial cells of nitrides, gave no comparison, as the repeat found a lower start. No larger cell was tried.", "the_host": {"cells": "3 periodic cells with no surface, chosen from four or five for a low energy and no strong Bragg peak, though so small a cell can be partly ordered or demixed. Learned potentials quenched them from the melt (NEP89, under 1 GPa, at about 40 and 100 K/ps), with springs to keep hot anions from pairing. The learned PET-MAD-S 1.6 annealed each briefly and kept whichever of 540 or more local disturbances, swaps of unlike atoms among them, lowered it, and r²SCAN relaxed it to about zero stress. Such a glass can still settle further, and a deposited film can be more porous, less pure or crystalline.", "atoms_in_a_cell": {"N": 28, "Ru": 40, "Ta": 40}, "in_r²SCAN_without_spin": {"density_g_cm3": 13.24, "one_cell's_rough_bulk_modulus_GPa": 230, "states_at_the_Fermi_level_per_eV_and_atom": 0.48, "mean_Bader_charges_e": {"N": -1.59, "Ru": -0.57, "Ta": 1.68}}}, "over_the_voids": {"solution_energy_eV": {"count": 6, "mean": {"r²SCAN": 1.51, "PBEsol": 1.24, "RPBE": 1.48}, "r²SCAN's_range": [0.56, 2.75], "r²SCAN's_standard_error": 0.33, "methods'_agreement_beyond_0.05_eV": {"on_each_member's_sign": {"agree": 6, "disagree": 0}, "on_each_pair's_order": {"agree": 14, "disagree": 1}}}, "barrier_eV": {"count": 6, "mean": {"r²SCAN": 1.6, "PBEsol": 1.52, "RPBE": 1.36}, "r²SCAN's_range": [0.93, 3.12], "r²SCAN's_standard_error": 0.36, "methods'_agreement_beyond_0.05_eV": {"on_each_member's_sign": {"agree": 6, "disagree": 0}, "on_each_pair's_order": {"agree": 12, "disagree": 1, "too_close_to_tell": 2}}}, "top_over_the_element_eV": {"count": 6, "mean": {"r²SCAN": 3.11, "PBEsol": 2.76, "RPBE": 2.84}, "r²SCAN's_range": [2.52, 3.75], "r²SCAN's_standard_error": 0.21, "methods'_agreement_beyond_0.05_eV": {"on_each_member's_sign": {"agree": 6, "disagree": 0}, "on_each_pair's_order": {"agree": 14, "disagree": 1}}}}, "voids": [{"cell": 1, "solution_energy_eV": {"r²SCAN": 1.49, "PBEsol": 0.82, "RPBE": 1.38}, "barrier_eV": {"r²SCAN": 1.03, "PBEsol": 1.17, "RPBE": 0.78}, "top_over_the_element_eV": {"r²SCAN": 2.52, "PBEsol": 1.99, "RPBE": 2.16}, "end_over_start_eV": {"r²SCAN": 0.41, "PBEsol": 0.72, "RPBE": 0.37}, "log10_of_the_hop's_rate_per_s": {"100 °C": {"r²SCAN": -1.0, "PBEsol": -2.9, "RPBE": 2.3, "spread": 5.2}, "400 °C": {"r²SCAN": 5.5, "PBEsol": 4.4, "RPBE": 7.3, "spread": 2.9}}, "in_r²SCAN": {"start's_distance_from_the_void_Å": 0.9, "at_the_start": {"neighbours": {"Ru": {"count": 5, "shortest_Å": 2.66, "mean_Å": 2.73}, "Ta": {"count": 4, "shortest_Å": 2.6, "mean_Å": 2.79}}, "charge_e": -0.76, "volume_Å³": 18.5, "moment_μB": 0.0, "atoms_near": "Ta 0.33 -2.57 -0.09; Ta -0.97 1.53 1.93; N -1.39 2.26 -0.02; Ru 1.05 -0.12 2.44; Ru 0.36 2.33 -1.22; Ru -1.00 -1.12 -2.23; Ru -2.76 -0.06 -0.34; N 1.96 -1.79 -0.97; Ru -1.62 -1.71 1.65; Ta 1.78 -0.05 -2.29; N -0.11 0.66 -2.91; Ta 2.96 -0.45 0.39; N 1.03 2.05 2.10; N -1.44 -2.83 -1.18"}, "host_atoms_displaced_over_1_Å_at_the_start": {"N": 1}, "rise_in_the_cell's_pressure_on_insertion_GPa": 1.79, "estimated_change_at_a_relaxed_volume_eV": {"solution_energy": -0.06, "barrier": -0.17}, "at_the_top": {"neighbours": {"Ru": {"count": 3, "shortest_Å": 2.65, "mean_Å": 2.76}, "Ta": {"count": 4, "shortest_Å": 2.52, "mean_Å": 2.78}}, "charge_e": -0.99, "volume_Å³": 21.1, "moment_μB": 0.0, "atoms_near": "Ta -0.91 2.14 0.95; Ta 0.00 -2.18 -1.32; Ru 1.64 0.82 1.92; Ru -2.08 -1.53 0.71; Ta 2.65 0.18 -0.67; Ru 2.16 -1.62 1.16; N 1.63 -1.28 -2.08; N -1.71 2.52 -0.94; N 0.99 -3.07 0.28; Ru -3.01 0.36 -1.28; N 1.06 2.85 1.28; Ru -0.04 2.54 -2.14; Ta -1.51 -0.45 2.93; Ta -0.17 -2.90 1.97; Ru -1.35 -0.70 -3.23"}, "moving_most_across_the_top": "the guest", "at_the_end": {"neighbours": {"Ru": {"count": 5, "shortest_Å": 2.63, "mean_Å": 2.76}, "Ta": {"count": 5, "shortest_Å": 2.64, "mean_Å": 2.77}}, "charge_e": -1.18, "volume_Å³": 21.0, "moment_μB": 0.0}, "jump_Å": 2.31, "neighbours_left_behind": 4, "other_atoms_that_moved_over_1_Å": ["Ru 2.1", "N 1.0"], "band": [[0.0, 0.0], [0.1, 0.4], [0.1, 0.26], [0.2, 0.38], [0.5, 0.62], [1.2, 1.06], [1.7, 0.88], [2.0, 0.77], [2.3, 0.49], [2.3, 0.35], [2.3, 0.44]], "band's_warnings": ["neb_end_point"], "other_bands'_tops_eV": ["1.25", "2.43 (unfinished)", "3.42 (unfinished)", "5.12 (unfinished)"], "moved_with_spin": false, "rise_in_the_cell's_pressure_from_start_to_top_GPa": 1.73}}, {"cell": 1, "solution_energy_eV": {"r²SCAN": 2.75, "PBEsol": 2.53, "RPBE": 2.56}, "barrier_eV": {"r²SCAN": 1.0, "PBEsol": 0.68, "RPBE": 0.9}, "top_over_the_element_eV": {"r²SCAN": 3.75, "PBEsol": 3.21, "RPBE": 3.46}, "end_over_start_eV": {"r²SCAN": 0.05, "PBEsol": 0.03, "RPBE": 0.06}, "log10_of_the_hop's_rate_per_s": {"100 °C": {"r²SCAN": -0.6, "PBEsol": 3.7, "RPBE": 0.7, "spread": 4.3}, "400 °C": {"r²SCAN": 5.7, "PBEsol": 8.1, "RPBE": 6.4, "spread": 2.4}}, "in_r²SCAN": {"start's_distance_from_the_void_Å": 0.6, "at_the_start": {"neighbours": {"N": {"count": 1, "shortest_Å": 2.18, "mean_Å": 2.18}, "Ru": {"count": 2, "shortest_Å": 2.81, "mean_Å": 2.92}, "Ta": {"count": 7, "shortest_Å": 2.55, "mean_Å": 2.8}}, "charge_e": -0.86, "volume_Å³": 18.9, "moment_μB": 0.0, "atoms_near": "N 0.80 -1.98 -0.43; Ta -0.70 1.62 1.84; Ta 2.46 -1.02 0.43; Ta -0.11 2.39 -1.33; Ta -2.59 0.70 -0.54; Ru 1.99 1.71 1.00; Ta 1.04 -1.04 -2.41; N 0.50 0.91 -2.65; N -2.42 0.53 1.51; Ta -1.93 -1.46 1.76; Ta -1.07 -2.64 -0.98; Ru 2.29 1.11 -1.63; N -0.09 -1.33 2.75; N -1.14 -1.41 -2.72; N -1.90 1.57 -2.34"}, "host_atoms_displaced_over_1_Å_at_the_start": {"N": 1}, "rise_in_the_cell's_pressure_on_insertion_GPa": 3.34, "estimated_change_at_a_relaxed_volume_eV": {"solution_energy": -0.21, "barrier": 0.07}, "at_the_top": {"neighbours": {"Ru": {"count": 4, "shortest_Å": 2.63, "mean_Å": 2.79}, "Ta": {"count": 6, "shortest_Å": 2.6, "mean_Å": 2.84}}, "charge_e": -0.98, "volume_Å³": 19.3, "moment_μB": 0.0, "atoms_near": "Ta -0.98 2.17 -1.04; Ru 1.97 0.17 -1.74; Ru 2.01 0.86 1.46; Ta -0.82 0.06 2.58; Ta -2.46 -0.91 -0.78; N -2.34 -0.72 1.22; Ta 2.00 -1.74 0.73; Ru -0.14 2.44 1.46; Ta 0.63 -2.13 -1.85; N -1.99 0.57 -2.21; N 0.41 -3.00 0.17; Ru -2.57 1.35 0.96; N 0.42 -0.52 -3.13; Ta 2.20 2.45 -0.65; N -1.53 -2.36 -2.16"}, "moving_most_across_the_top": "the guest", "at_the_end": {"neighbours": {"Ru": {"count": 5, "shortest_Å": 2.58, "mean_Å": 2.8}, "Ta": {"count": 5, "shortest_Å": 2.72, "mean_Å": 3.02}}, "charge_e": -0.8, "volume_Å³": 21.0, "moment_μB": 0.0}, "jump_Å": 2.35, "neighbours_left_behind": 4, "other_atoms_that_moved_over_1_Å": ["Ta 2.3", "N 1.7", "N 1.7"], "band": [[0.0, 0.0], [0.3, 0.48], [1.1], [1.5, 0.52], [1.8, 0.6], [2.2, -0.08], [2.4, -0.11]], "band's_warnings": ["neb_end_point"], "other_bands'_tops_eV": ["1.60 (unfinished)", "1.94 (unfinished)", "2.54 (unfinished)"], "moved_with_spin": false, "rise_in_the_cell's_pressure_from_start_to_top_GPa": -0.62}}, {"cell": 2, "solution_energy_eV": {"r²SCAN": 0.68, "PBEsol": 0.41, "RPBE": 0.71}, "barrier_eV": {"r²SCAN": 2.2, "PBEsol": 1.89, "RPBE": 1.8}, "top_over_the_element_eV": {"r²SCAN": 2.88, "PBEsol": 2.3, "RPBE": 2.51}, "end_over_start_eV": {"r²SCAN": 1.87, "PBEsol": 1.55, "RPBE": 1.46}, "log10_of_the_hop's_rate_per_s": {"100 °C": {"r²SCAN": -16.9, "PBEsol": -12.7, "RPBE": -11.4, "spread": 5.5}, "400 °C": {"r²SCAN": -3.4, "PBEsol": -1.0, "RPBE": -0.3, "spread": 3.1}}, "in_r²SCAN": {"start's_distance_from_the_void_Å": 1.3, "at_the_start": {"neighbours": {"N": {"count": 1, "shortest_Å": 2.39, "mean_Å": 2.39}, "Ru": {"count": 1, "shortest_Å": 3.04, "mean_Å": 3.04}, "Ta": {"count": 6, "shortest_Å": 2.7, "mean_Å": 2.86}}, "charge_e": -0.62, "volume_Å³": 21.9, "moment_μB": 0.0, "atoms_near": "N -0.82 -0.59 2.17; Ta -0.59 2.61 -0.29; Ta -2.57 0.05 1.08; Ta 1.39 -0.20 2.43; Ta 2.08 1.43 -1.23; Ta -0.36 0.19 -2.82; N 1.66 -0.32 -2.43; N 1.52 -2.07 1.50; N 0.29 2.10 -2.12; Ru 1.42 2.31 1.38; N -0.68 -1.81 -2.42; N -2.97 -0.77 -0.74; Ta -0.54 -2.60 1.86; N -2.76 1.88 0.08; N -0.18 -3.53 0.09"}, "host_atoms_displaced_over_1_Å_at_the_start": {}, "rise_in_the_cell's_pressure_on_insertion_GPa": 1.06, "estimated_change_at_a_relaxed_volume_eV": {"solution_energy": -0.02, "barrier": -0.1}, "at_the_top": {"neighbours": {"N": {"count": 1, "shortest_Å": 2.12, "mean_Å": 2.12}, "Ru": {"count": 2, "shortest_Å": 2.57, "mean_Å": 2.59}, "Ta": {"count": 4, "shortest_Å": 2.62, "mean_Å": 2.76}}, "charge_e": -0.59, "volume_Å³": 21.3, "moment_μB": 0.0, "atoms_near": "N -0.45 -1.94 0.74; Ru 2.04 1.28 -0.90; Ru -0.70 2.46 0.46; Ta -1.06 -0.41 2.36; Ta 1.47 -2.17 -0.33; Ta -0.23 1.44 -2.24; Ta 1.80 1.81 1.75; N 2.13 -0.94 -2.05; N -2.95 -0.46 1.18; N -0.51 -0.35 -3.20; Ru 1.87 -0.57 2.83"}, "moving_most_across_the_top": "Ru, 2.6 Å from the guest", "at_the_end": {"neighbours": {"N": {"count": 1, "shortest_Å": 2.22, "mean_Å": 2.22}, "Ru": {"count": 3, "shortest_Å": 2.56, "mean_Å": 2.77}, "Ta": {"count": 4, "shortest_Å": 2.6, "mean_Å": 2.69}}, "charge_e": -0.71, "volume_Å³": 21.0, "moment_μB": 0.0}, "jump_Å": 2.81, "neighbours_left_behind": 5, "other_atoms_that_moved_over_1_Å": ["Ru 1.6"], "band": [[0.0, 0.0], [0.0, 0.06], [0.2, 0.1], [0.7, 0.54], [1.1, 1.41], [1.5, 1.7], [1.9, 1.98], [2.3, 2.18], [2.6, 2.01], [2.8, 1.89]], "other_bands'_tops_eV": ["2.49", "2.49 (unfinished)", "2.63 (unfinished)"], "moved_with_spin": false, "rise_in_the_cell's_pressure_from_start_to_top_GPa": 1.38}}, {"cell": 2, "solution_energy_eV": {"r²SCAN": 1.74, "PBEsol": 1.47, "RPBE": 1.63}, "barrier_eV": {"r²SCAN": 0.93, "PBEsol": 0.71, "RPBE": 0.76}, "top_over_the_element_eV": {"r²SCAN": 2.68, "PBEsol": 2.18, "RPBE": 2.39}, "end_over_start_eV": {"r²SCAN": 0.87, "PBEsol": 0.71, "RPBE": 0.76}, "log10_of_the_hop's_rate_per_s": {"100 °C": {"r²SCAN": 0.3, "PBEsol": 3.3, "RPBE": 2.7, "spread": 3.0}, "400 °C": {"r²SCAN": 6.1, "PBEsol": 7.8, "RPBE": 7.5, "spread": 1.7}}, "in_r²SCAN": {"start's_distance_from_the_void_Å": 3.3, "at_the_start": {"neighbours": {"Ru": {"count": 5, "shortest_Å": 2.58, "mean_Å": 2.81}, "Ta": {"count": 4, "shortest_Å": 2.57, "mean_Å": 2.77}}, "charge_e": -1.06, "volume_Å³": 21.5, "moment_μB": 0.0, "atoms_near": "Ta 2.45 0.30 0.73; Ru -2.03 0.92 -1.30; Ru 1.22 -2.32 0.14; Ta -1.98 -0.99 1.61; Ru 0.45 -1.37 -2.36; Ru -1.36 -2.36 -0.70; Ta -1.12 2.25 1.33; Ta 0.26 2.35 -1.75; N -2.98 0.49 0.47; Ru 2.62 0.76 -1.79; N -1.48 0.89 2.79; N 0.21 3.38 -0.01"}, "host_atoms_displaced_over_1_Å_at_the_start": {"N": 2}, "rise_in_the_cell's_pressure_on_insertion_GPa": 3.47, "estimated_change_at_a_relaxed_volume_eV": {"solution_energy": -0.25, "barrier": 0.07}, "at_the_top": {"neighbours": {"N": {"count": 1, "shortest_Å": 2.38, "mean_Å": 2.38}, "Ru": {"count": 2, "shortest_Å": 2.81, "mean_Å": 2.87}, "Ta": {"count": 6, "shortest_Å": 2.49, "mean_Å": 2.91}}, "charge_e": -0.9, "volume_Å³": 21.7, "moment_μB": 0.0, "atoms_near": "N -1.86 0.77 1.28; Ta 2.32 -0.06 -0.91; Ta -2.18 -1.49 0.07; Ta -1.38 2.31 0.00; Ru -1.70 0.20 -2.23; Ta 1.12 -2.25 1.26; Ru 0.88 -2.44 -1.37; N -0.91 -2.43 1.60; N 2.92 0.94 0.95; N 0.06 2.98 1.29; N -3.24 -0.04 -0.98; Ta -0.70 1.76 2.83; Ta 0.15 1.83 -2.90; N 0.00 3.17 -1.42"}, "moving_most_across_the_top": "the guest", "at_the_end": {"neighbours": {"N": {"count": 1, "shortest_Å": 2.36, "mean_Å": 2.36}, "Ru": {"count": 2, "shortest_Å": 3.0, "mean_Å": 3.05}, "Ta": {"count": 7, "shortest_Å": 2.56, "mean_Å": 2.92}}, "charge_e": -0.84, "volume_Å³": 20.7, "moment_μB": 0.0}, "jump_Å": 2.13, "neighbours_left_behind": 4, "other_atoms_that_moved_over_1_Å": ["Ru 1.3"], "band": [[0.0, 0.0], [0.3, 0.22], [0.7, 0.66], [1.1, 0.93], [1.6, 0.94], [1.8, 0.89], [2.1, 0.83]], "other_bands'_tops_eV": ["1.29 (to no well)", "1.17 (unfinished)", "2.22 (unfinished)", "2.23 (unfinished)", "2.88 (unfinished)"], "moved_with_spin": false, "rise_in_the_cell's_pressure_from_start_to_top_GPa": -0.51}}, {"cell": 3, "solution_energy_eV": {"r²SCAN": 0.56, "PBEsol": 0.52, "RPBE": 0.88}, "barrier_eV": {"r²SCAN": 3.12, "PBEsol": 3.36, "RPBE": 2.72}, "top_over_the_element_eV": {"r²SCAN": 3.68, "PBEsol": 3.88, "RPBE": 3.6}, "end_over_start_eV": {"r²SCAN": 2.93, "PBEsol": 3.14, "RPBE": 2.49}, "log10_of_the_hop's_rate_per_s": {"100 °C": {"r²SCAN": -29.2, "PBEsol": -32.5, "RPBE": -23.8, "spread": 8.7}, "400 °C": {"r²SCAN": -10.2, "PBEsol": -12.0, "RPBE": -7.2, "spread": 4.8}}, "in_r²SCAN": {"start's_distance_from_the_void_Å": 1.2, "at_the_start": {"neighbours": {"Ru": {"count": 1, "shortest_Å": 3.04, "mean_Å": 3.04}, "Ta": {"count": 8, "shortest_Å": 2.72, "mean_Å": 2.92}}, "charge_e": -1.0, "volume_Å³": 21.2, "moment_μB": 0.0, "atoms_near": "Ta 1.76 -1.54 -1.38; N -2.46 0.85 -0.79; Ta 1.56 1.93 -1.22; Ta -0.16 -2.13 1.82; Ta -1.71 -0.49 -2.23; N 1.32 -0.59 2.48; Ta 1.34 1.49 2.07; N 1.44 -2.46 0.50; Ta -2.76 -0.48 0.81; Ta -1.70 2.39 0.44; N -0.23 2.86 -0.96; Ru -1.58 -2.56 -0.41; N -1.52 -0.77 2.59; N 0.37 -1.10 -2.99; N 2.81 0.20 -1.70; Ru -1.68 1.23 2.67; Ta 3.00 -1.05 1.30"}, "host_atoms_displaced_over_1_Å_at_the_start": {"N": 4}, "rise_in_the_cell's_pressure_on_insertion_GPa": 1.71, "estimated_change_at_a_relaxed_volume_eV": {"solution_energy": -0.05, "barrier": -0.47}, "at_the_top": {"neighbours": {"Ru": {"count": 3, "shortest_Å": 2.87, "mean_Å": 3.02}, "Ta": {"count": 4, "shortest_Å": 2.49, "mean_Å": 2.6}}, "charge_e": -0.91, "volume_Å³": 22.1, "moment_μB": 0.0, "atoms_near": "Ta -0.02 1.50 -1.99; Ta -0.62 0.72 2.32; N 1.27 -0.46 -2.15; Ta 1.30 -1.96 1.20; Ta 0.10 -2.10 -1.76; N -0.42 -1.42 2.38; Ru 1.25 2.58 0.15; Ru 2.21 0.80 1.85; N -1.79 2.00 -1.35; N -0.14 -3.18 0.18; Ru 2.92 0.79 -1.04; N 2.47 -2.19 -0.41; Ta -3.23 1.55 0.10"}, "moving_most_across_the_top": "the guest", "at_the_end": {"neighbours": {"N": {"count": 1, "shortest_Å": 2.49, "mean_Å": 2.49}, "Ru": {"count": 3, "shortest_Å": 2.63, "mean_Å": 2.68}, "Ta": {"count": 4, "shortest_Å": 2.55, "mean_Å": 2.71}}, "charge_e": -0.91, "volume_Å³": 21.3, "moment_μB": 0.0}, "jump_Å": 2.84, "neighbours_left_behind": 5, "other_atoms_that_moved_over_1_Å": ["Ru 1.5", "Ru 1.0"], "band": [[0.0, 0.0], [0.1, 0.09], [0.1, 0.14], [0.1, 0.44], [0.2, 0.83], [0.2, 0.97], [0.9, 2.1], [1.9, 3.11], [2.4, 2.98], [2.6, 2.97], [2.8, 2.97]], "band's_warnings": ["neb_end_point"], "other_bands'_tops_eV": ["3.11", "3.26", "3.97", "3.95 (unfinished)", "4.57 (unfinished)", "6.02 (unfinished)"], "moved_with_spin": false, "rise_in_the_cell's_pressure_from_start_to_top_GPa": 3.51}}, {"cell": 3, "solution_energy_eV": {"r²SCAN": 1.83, "PBEsol": 1.67, "RPBE": 1.74}, "barrier_eV": {"r²SCAN": 1.31, "PBEsol": 1.3, "RPBE": 1.19}, "top_over_the_element_eV": {"r²SCAN": 3.14, "PBEsol": 2.97, "RPBE": 2.93}, "end_over_start_eV": {"r²SCAN": 0.43, "PBEsol": 0.34, "RPBE": 0.41}, "log10_of_the_hop's_rate_per_s": {"100 °C": {"r²SCAN": -4.8, "PBEsol": -4.6, "RPBE": -3.2, "spread": 1.6}, "400 °C": {"r²SCAN": 3.3, "PBEsol": 3.4, "RPBE": 4.2, "spread": 0.9}}, "in_r²SCAN": {"start's_distance_from_the_void_Å": 0.6, "at_the_start": {"neighbours": {"Ru": {"count": 2, "shortest_Å": 2.53, "mean_Å": 2.57}, "Ta": {"count": 7, "shortest_Å": 2.57, "mean_Å": 2.8}}, "charge_e": -1.23, "volume_Å³": 19.1, "moment_μB": 0.0, "atoms_near": "Ru 0.54 1.70 -1.79; Ta -0.82 1.67 1.77; Ru 0.19 -2.58 0.31; Ta 1.57 -0.45 2.04; Ta -0.88 -0.95 -2.27; Ta 2.38 -0.89 -1.12; N -2.51 0.28 1.36; Ta -2.27 -1.70 0.44; N 2.83 0.39 0.41; Ta -2.53 1.37 -0.51; N -2.60 -0.54 -1.30; N -0.26 -0.07 3.08; Ta 2.15 2.34 0.51; N -1.53 2.12 -2.20; N 0.66 3.38 -0.55; N -1.66 3.10 0.47"}, "host_atoms_displaced_over_1_Å_at_the_start": {"N": 1}, "rise_in_the_cell's_pressure_on_insertion_GPa": 3.55, "estimated_change_at_a_relaxed_volume_eV": {"solution_energy": -0.24, "barrier": -0.07}, "at_the_top": {"neighbours": {"Ru": {"count": 3, "shortest_Å": 2.51, "mean_Å": 2.79}, "Ta": {"count": 5, "shortest_Å": 2.6, "mean_Å": 2.72}}, "charge_e": -1.15, "volume_Å³": 20.2, "moment_μB": 0.0, "atoms_near": "Ru -0.43 -1.95 1.53; Ta -1.20 0.05 -2.31; Ta 2.37 0.16 -1.09; Ta 1.50 0.62 2.12; Ta -2.58 -0.80 0.39; Ru 0.26 2.33 -1.43; Ta -0.80 2.38 1.58; N 2.71 1.35 0.53; Ru 1.02 -1.95 -2.17; N -2.81 0.42 -1.28; N -2.58 1.16 1.33; N -0.20 1.29 3.24; Ta -1.34 -2.98 -1.32"}, "moving_most_across_the_top": "the guest", "at_the_end": {"neighbours": {"Ru": {"count": 4, "shortest_Å": 2.64, "mean_Å": 2.83}, "Ta": {"count": 6, "shortest_Å": 2.79, "mean_Å": 2.83}}, "charge_e": -1.39, "volume_Å³": 22.1, "moment_μB": 0.0, "cell's_moment_μB": 0.7}, "jump_Å": 2.24, "neighbours_left_behind": 4, "other_atoms_that_moved_over_1_Å": ["Ru 2.5", "Ru 1.8"], "band": [[0.0, 0.0], [0.1, 0.17], [0.2, 0.75], [0.9, 1.2], [1.5, 1.09], [2.1, 0.7], [2.2, 0.29]], "other_bands'_tops_eV": ["1.76", "1.76", "2.72 (unfinished)", "2.97 (unfinished)"], "moved_with_spin": false, "rise_in_the_cell's_pressure_from_start_to_top_GPa": 0.48}}], "run_times": ["a search for paths on the learned potential PET-MAD-S 1.6 (109 atoms): 4,714 s on 16 vCPUs (AMD EPYC).", "r²SCAN relaxations and elastic bands in our DFT code, for a guest in a void, 16 runs (109 atoms): 30 to 191 s each on one H100.", "searches for saddles and their ends with a learned potential, and not DFT, 7 runs (109 atoms): 17 to 125 s each on one shared H100.", "searches for lower electronic states, and single points in r²SCAN, PBEsol and RPBE, in our DFT code, 7 runs (108 to 109 atoms): 48 to 174 s each on one H100.", "a search for paths on the learned potential PET-MAD-S 1.6, 3 runs (109 atoms): 1,001 to 2,459 s each on 4 vCPUs (AMD EPYC, Intel Xeon).", "r²SCAN relaxation of an element's crystal in our DFT code (1 atoms): 7 s on 8 vCPUs (AMD EPYC).", "PBEsol relaxation of an element's crystal in our DFT code (1 atoms): 7 s on 8 vCPUs (AMD EPYC).", "RPBE relaxation of an element's crystal in our DFT code (1 atoms): 7 s on 8 vCPUs (AMD EPYC).", "searches for lower electronic states, and single points in r²SCAN, PBEsol and RPBE, in our DFT code, 2 runs (108 atoms): 45 to 55 s each on one H200."]}